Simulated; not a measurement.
{"formula": "La6Mg2N", "space_group": "Fm-3m", "property": "a calculation that gave no result", "of": {"calculation": "magnetocrystalline anisotropy", "settings": {"functional": "r2SCAN", "self-consistent": false}}, "method": {"name": "magnetocrystalline anisotropy, for the crystal as relaxed in r²SCAN", "program": "dft"}, "notes": ["The remaining notes are on the crystal's structure and ground state.", "r²SCAN can give a metal moments that are too large, or that the real one lacks, and can choose the wrong order."], "caution": "The crystal's structure or ground state is in some doubt; see the notes after the results.", "structure": {"cell": {"a": 10.439}, "sites": [["La", "24e", 0.2385, 0, 0], ["Mg", "8c", 0.25, 0.25, 0.25], ["N", "4a", 0, 0, 0]], "relaxed_in": "r²SCAN", "starting_structure": "a calculated one from the Alexandria database"}, "ground_state": {"method": "r²SCAN", "program": "dft", "energy_above_hull_meV_per_atom": 46, "magnetic_order": "ferromagnetic", "kind_of_order_is_decided_in_this_method": false}, "notes_on_the_results": {"notes": ["No orbital moments are given, since the spins' response to spin–orbit coupling could not be solved. By its cubic symmetry the crystal has no anisotropy of second order.", "The remaining notes are on the crystal's structure and ground state.", "The magnetic order is undecided, since a rougher run with opposed spins, which are slight within the atomic spheres, ended near or below parallel spins and wasn't followed up."]}, "run_times": {"this_calculation": ["r²SCAN single point with force-theorem magnetic anisotropy, stopped by an error (9 atoms, 5×5×5 k-mesh, spin-polarised): 17 s on 16 vCPUs (AMD EPYC)."]}}